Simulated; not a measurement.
{"subject": "A step of wet etching: the Si–H bond of Si(OSiH₃)₃–H, attacked in water by NH₃, with 3 further water molecules", "context": "The cluster is a free molecule that stands for one site of silicon's native oxide, with no lattice to hold it. The etchant is met in ammonia and the SC-1 clean. Clusters and etchants are crossed systematically, so this needn't be a workable etch, and one step's rate isn't a film's etch rate.", "cluster_smiles": "[SiH3]O[Si:1](O[SiH3])(O[SiH3])[H:2]", "etchant_smiles": "[NH3:3]", "numbered_atoms": "1 is the centre, 2 leaves it, and 3 or an atom like it attacks. Protons on N, O, S and halogens are free to move, so the names are of the starting forms.", "total_charge": 0, "method": {"search": "A learned potential (OrbMol-v2), with a correction for the solvent that we fitted to DFT, searched at random for the complexes, intermediates and saddles, with protons passing directly or by way of the other molecules. It kept only paths on which the named etchant breaks the named bond, though a water may bind the centre too, and which leave the cluster's other bonds whole. So an attack by another of the molecules, on another bond or on a capping group may be faster. Most of that search ran on a quicker network that we taught to copy the potential, which then refined the lowest. All structures are closed shells, so no path by way of radicals, or of the solid's own electrons and holes, was searched.", "structures_and_vibrations": "B3LYP-D4 in PySCF, in a C-PCM continuum of water with SMD's radii (but at least 2 Å for metals), then converged the lowest candidates, followed each saddle downhill to both its ends by relaxations in short steps, and gave the vibrations, by differences of its forces. Its basis is def2-SVP on H to F, and def2-TZVP on heavier atoms without the main groups' f functions, with diffuse functions on N, chalcogens and halogens. Every structure, vibration and energy here is from DFT or beyond. ", "energies": "Final energies are single points by PySCF, in the def2-TZVPD basis with density fitting, in SMD's continuum of water at 25 °C, with SMD18's radii for Br and I and at least 2 Å for each metal. Elements past Kr have def2's scalar-relativistic core potentials, and there is no other relativity, no spin–orbit coupling and no counterpoise correction. The second continuum is C-PCM, with 1.2 times the van der Waals radii (1.32 Å for H, and at least 2.4 Å for metals) and no surface tensions. The values in a vacuum are on the same structures. There most ions with two or more negative charges don't bind their last electrons, which only the basis holds in. CCSD(T) is a composite estimate of its basis limit in a vacuum, with ωB97M-V's solvation energy added: Hartree–Fock in quadruple zeta, MP2's correlation extrapolated from triple and quadruple zeta (both by PySCF), and Psi4's DLPNO-CCSD(T) less its local MP2 in triple zeta, with its normal cut-offs, but for a tight one on pairs and looser ones on triples. The bases are jun-cc-pV(n+d)Z for H, B to F and Al to Cl, cc-pwCVnZ for the d block, and aug-cc-pwCVnZ less its highest diffuse shell for the heavier p block, with core potentials from Cu on. The d block's outer cores and the heavier p block's d shells are correlated, and other cores are frozen. On 14 small reactions of ours, the local approximation was 0.014 eV (0.6% of their mean size) from canonical CCSD(T) on average, and at most 0.04 eV (3%), and bound every complex a little too weakly.", "charges_and_bond_orders": "Charges, Wiberg's bond orders (both in intrinsic atomic orbitals) and frontier levels are ωB97M-V's in SMD. Atoms are numbered by their lines in that point's own structure, and angles are in degrees.", "free_energies": "A free energy adds to each method's energy the zero-point and thermal terms of a rigid rotor and harmonic oscillator, with Grimme's free-rotor entropy for soft modes, at 1 mol/L. Each state is the lowest arrangement that was found for it, with no symmetry number or entropy of conformers, so values are for one bond. Changes of conformer and of hydrogen bonds, the moves of protons away from an intermediate's centre or within the reactants' and products' complexes, and a metal's uptake of water are all taken to be fast.", "barriers_and_rates": "The barrier is the largest rise in free energy along the path, from the separate reactants, their complex, or any intermediate that is reached before that rise's top. B3LYP-D4, with estimated thermal terms, judges which minima off the path are so reached. But where such a minimum seemed deep enough to raise the barrier, and its way in lay within about 30 kJ/mol of that top, ωB97M-V at 25 °C settles it for all methods. Every method's barrier is along the path that is lowest by ωB97M-V, which needn't be its own lowest. Rates are Eyring's, with no tunnelling or recrossing. The continuum is that of pure water at 25 °C at every temperature, which is a rough stand-in for a hot or concentrated bath, and its own entropy is counted in the energy. Bringing molecules together costs a gas's entropy here, so a barrier from the separate reactants probably grows too fast with temperature, by roughly 15 kJ/mol in 100 K, and these rates give no reliable activation energy."}, "known_errors": "These calculations missed their check against measurements, in every method. On 31 measured rates of molecules in water, ωB97M-V's barriers are 13 kJ/mol (17%) off on average, which is over a hundredfold in rate. It orders 49 of 53 clearly different pairs of molecules' rates rightly, but its differences are about as far off as the measured ones are large. Against 19 etch rates of Si, Ge and their compounds, each taken as one site's barrier, it's 27 kJ/mol (30%) off, and orders only 16 of 21 clear pairs rightly, so it doesn't predict selectivities. Its 22 activation energies are 30 kJ/mol (51%) too low on average. No molecule tested an oxidation, fluoride's attack on Si, or any bond of Si or Ge but Si–O, and nothing tested HfO₂, ZrO₂, a low-k film or any III–V compound but AlN. For Si–Si and Si–H bonds, ωB97M-V's barriers are 4 kJ/mol (5%) off on average against five etch rates of silicon, in baths with no oxidant. In our own tests, three new searches in place of the one, with an earlier and less thorough way of following them up, moved 102 barriers by 4 kJ/mol (6%) on average, 13 of them by over 10, and by at most 26. Converging and vibrating the structures again in a triple-zeta basis on every atom moved 21 smaller cases' barriers by 1.2 kJ/mol (1.4%) on average, and by at most 4. The forces leave out the grid's response. Adding it, on a finer grid, moved 34 structures' free energies by 0.3 kJ/mol on average (0.4% of a typical barrier), and by at most 3.", "separate_reactants": {"about": "The zero of every level is the cluster alone at 1 mol/L, and the etchant together with its waters at 1 mol/L, each in the continuum.", "cluster": {"centre": "Si3", "centre's_charge": 1.69, "centre's_neighbours": [{"atoms": "Si3–H11", "group": "H, which leaves", "length_ang": 1.463, "bond_order": 0.85, "charge": -0.19}, {"atoms": "Si3–O2", "group": "O(Si)", "length_ang": 1.627, "bond_order": 0.73, "charge": -1.02, "hydrogen_bonds_accepted": 0, "angle_from_the_leaving_atom": 109}, {"atoms": "Si3–O4", "group": "O(Si)", "length_ang": 1.628, "bond_order": 0.73, "charge": -1.02, "hydrogen_bonds_accepted": 0, "angle_from_the_leaving_atom": 109}, {"atoms": "Si3–O6", "group": "O(Si)", "length_ang": 1.628, "bond_order": 0.73, "charge": -1.02, "hydrogen_bonds_accepted": 0, "angle_from_the_leaving_atom": 109}], "highest_filled_eV": -10.949, "lowest_empty_eV": 0.882}, "etchant_with_its_waters": {"molecules": "NH₃ + 3 H₂O", "highest_filled_eV": -10.594, "imaginary_modes_counted_as_real_per_cm": ["14i"]}}, "mechanism": "associative: the centre takes a new group, and the bond breaks afterwards", "lowest_path_found": [{"point": "the reactants' complex", "molecules": "Si₄H₁₀O₃ + NH₃ + 3 H₂O", "free_energy_at_25_C_kJ_per_mol": {"ωB97M-V": 38.5, "PBE0-D3(BJ)": 37.6, "r²SCAN-D4": 36.0, "LC-ωPBE-D3(BJ)": 38.9, "ωB97M-V in C-PCM": 42.4}, "energy_without_thermal_terms_by_ωB97M-V_kJ_per_mol": -26.0, "centre": "Si3", "centre's_charge": 1.69, "centre's_neighbours": [{"atoms": "Si3–H8", "group": "H, which leaves", "length_ang": 1.467, "bond_order": 0.84, "charge": -0.2}, {"atoms": "Si3–O2", "group": "O(Si)", "length_ang": 1.631, "bond_order": 0.73, "charge": -1.01, "hydrogen_bonds_accepted": 1, "angle_from_the_leaving_atom": 110}, {"atoms": "Si3–O4", "group": "O(Si)", "length_ang": 1.636, "bond_order": 0.71, "charge": -1.01, "hydrogen_bonds_accepted": 1, "angle_from_the_leaving_atom": 110}, {"atoms": "Si3–O6", "group": "O(Si)", "length_ang": 1.616, "bond_order": 0.76, "charge": -1.01, "hydrogen_bonds_accepted": 0, "angle_from_the_leaving_atom": 110}]}, {"point": "saddle 1", "what": "Between the two ends of its descents, Si3–N9 forms and Si3–O11 forms.", "unstable_mode_per_cm": "117i", "that_mode_mostly_changes": ["Si3–N9", "Si3–O11"], "free_energy_at_25_C_kJ_per_mol": {"ωB97M-V": 83.3, "PBE0-D3(BJ)": 95.1, "r²SCAN-D4": 87.4, "LC-ωPBE-D3(BJ)": 90.5, "ωB97M-V in C-PCM": 86.0}, "energy_without_thermal_terms_by_ωB97M-V_kJ_per_mol": 19.4, "centre": "Si3", "centre's_charge": 1.59, "centre's_neighbours": [{"atoms": "Si3–H8", "group": "H, which leaves", "length_ang": 1.471, "bond_order": 0.82, "charge": -0.23}, {"atoms": "Si3–O2", "group": "O(Si)", "length_ang": 1.678, "bond_order": 0.65, "charge": -1.02, "hydrogen_bonds_accepted": 0, "angle_from_the_leaving_atom": 105}, {"atoms": "Si3–O4", "group": "O(Si)", "length_ang": 1.705, "bond_order": 0.61, "charge": -1.02, "hydrogen_bonds_accepted": 0, "angle_from_the_leaving_atom": 98}, {"atoms": "Si3–O6", "group": "O(Si)", "length_ang": 1.678, "bond_order": 0.65, "charge": -1.02, "hydrogen_bonds_accepted": 0, "angle_from_the_leaving_atom": 146}, {"atoms": "Si3–N9", "group": "NH₃", "length_ang": 2.676, "bond_order": 0.14, "charge": -0.82, "hydrogen_bonds_accepted": 0, "angle_from_the_leaving_atom": 72}, {"atoms": "Si3–O11", "group": "OH₂", "length_ang": 2.118, "bond_order": 0.29, "charge": -0.72, "hydrogen_bonds_accepted": 0, "angle_from_the_leaving_atom": 79}]}, {"point": "intermediate 1", "what": "an adduct", "molecules": "Si₄H₁₅NO₄ + 2 H₂O", "free_energy_at_25_C_kJ_per_mol": {"ωB97M-V": 70.2, "PBE0-D3(BJ)": 75.3, "r²SCAN-D4": 68.4, "LC-ωPBE-D3(BJ)": 69.4, "ωB97M-V in C-PCM": 73.7}, "energy_without_thermal_terms_by_ωB97M-V_kJ_per_mol": -21.4, "centre": "Si3", "centre's_charge": 1.54, "centre's_neighbours": [{"atoms": "Si3–H8", "group": "H, which leaves", "length_ang": 1.494, "bond_order": 0.78, "charge": -0.27}, {"atoms": "Si3–O2", "group": "O(Si)", "length_ang": 1.732, "bond_order": 0.57, "charge": -1.02, "hydrogen_bonds_accepted": 0, "angle_from_the_leaving_atom": 165}, {"atoms": "Si3–O4", "group": "O(Si)", "length_ang": 1.763, "bond_order": 0.54, "charge": -0.99, "hydrogen_bonds_accepted": 1, "angle_from_the_leaving_atom": 92}, {"atoms": "Si3–O6", "group": "O(Si)", "length_ang": 1.727, "bond_order": 0.58, "charge": -1.03, "hydrogen_bonds_accepted": 0, "angle_from_the_leaving_atom": 98}, {"atoms": "Si3–N9", "group": "NH₃", "length_ang": 1.999, "bond_order": 0.42, "charge": -0.75, "hydrogen_bonds_accepted": 0, "angle_from_the_leaving_atom": 87}, {"atoms": "Si3–O11", "group": "OH₂", "length_ang": 2.045, "bond_order": 0.32, "charge": -0.7, "hydrogen_bonds_accepted": 0, "angle_from_the_leaving_atom": 82}]}, {"point": "saddle 2", "what": "Between the two ends of its descents, Si3–H8 breaks, H27 moves from O12 to O11, H28 moves from O11 to H8 and H30 moves from O10 to O12.", "unstable_mode_per_cm": "873i", "that_mode_mostly_changes": ["O11–H28", "H8–H28"], "free_energy_at_25_C_kJ_per_mol": {"ωB97M-V": 133.0, "PBE0-D3(BJ)": 127.8, "r²SCAN-D4": 110.3, "LC-ωPBE-D3(BJ)": 128.8, "ωB97M-V in C-PCM": 140.4}, "energy_without_thermal_terms_by_ωB97M-V_kJ_per_mol": 51.9, "centre": "Si3", "centre's_charge": 1.68, "centre's_neighbours": [{"atoms": "Si3–H8", "group": "H, which leaves", "length_ang": 1.646, "bond_order": 0.41, "charge": -0.26}, {"atoms": "Si3–O2", "group": "O(Si)", "length_ang": 1.728, "bond_order": 0.58, "charge": -1.02, "hydrogen_bonds_accepted": 0, "angle_from_the_leaving_atom": 172}, {"atoms": "Si3–O4", "group": "O(Si)", "length_ang": 1.737, "bond_order": 0.56, "charge": -1.02, "hydrogen_bonds_accepted": 0, "angle_from_the_leaving_atom": 90}, {"atoms": "Si3–O6", "group": "O(Si)", "length_ang": 1.749, "bond_order": 0.55, "charge": -1.03, "hydrogen_bonds_accepted": 0, "angle_from_the_leaving_atom": 86}, {"atoms": "Si3–N9", "group": "NH₃", "length_ang": 1.996, "bond_order": 0.42, "charge": -0.75, "hydrogen_bonds_accepted": 0, "angle_from_the_leaving_atom": 82}, {"atoms": "Si3–O10", "group": "OH", "length_ang": 1.77, "bond_order": 0.56, "charge": -0.89, "hydrogen_bonds_accepted": 1, "angle_from_the_leaving_atom": 85}], "other_changing_bonds": [{"atoms": "H8–H28", "length_ang": 1.003, "bond_order": 0.35}, {"atoms": "O11–H27", "length_ang": 1.025, "bond_order": 0.66}, {"atoms": "O11–H28", "length_ang": 1.217, "bond_order": 0.43}, {"atoms": "O12–H27", "length_ang": 1.565, "bond_order": 0.18}]}, {"point": "the products' complex", "molecules": "Si₄H₁₃NO₄ + H₂ + 2 H₂O", "free_energy_at_25_C_kJ_per_mol": {"ωB97M-V": -37.4, "PBE0-D3(BJ)": -27.3, "r²SCAN-D4": -42.3, "LC-ωPBE-D3(BJ)": -36.4, "ωB97M-V in C-PCM": -35.8}, "energy_without_thermal_terms_by_ωB97M-V_kJ_per_mol": -98.9, "centre": "Si3", "centre's_charge": 1.85, "centre's_neighbours": [{"atoms": "Si3–H8", "group": "H₂, which leaves", "length_ang": 3.492, "bond_order": 0, "charge": -0.01}, {"atoms": "Si3–O2", "group": "O(Si)", "length_ang": 1.664, "bond_order": 0.65, "charge": -1.01, "hydrogen_bonds_accepted": 0}, {"atoms": "Si3–O4", "group": "O(Si)", "length_ang": 1.666, "bond_order": 0.67, "charge": -1.02, "hydrogen_bonds_accepted": 0}, {"atoms": "Si3–O6", "group": "O(Si)", "length_ang": 1.755, "bond_order": 0.55, "charge": -1.0, "hydrogen_bonds_accepted": 1}, {"atoms": "Si3–N9", "group": "NH₃", "length_ang": 2.002, "bond_order": 0.41, "charge": -0.76, "hydrogen_bonds_accepted": 0}, {"atoms": "Si3–O10", "group": "OH", "length_ang": 1.654, "bond_order": 0.76, "charge": -0.92, "hydrogen_bonds_accepted": 0}]}], "barrier": {"at_25_C_kJ_per_mol": {"ωB97M-V": 133.0, "PBE0-D3(BJ)": 127.8, "r²SCAN-D4": 110.3, "LC-ωPBE-D3(BJ)": 128.8, "ωB97M-V in C-PCM": 140.4}, "range_over_the_methods_kJ_per_mol": 30.1, "that_range_as_percent_of_ωB97M-V's_barrier": 23, "by_ωB97M-V_it_runs": "from the separate reactants to saddle 2", "its_parts_by_ωB97M-V_kJ_per_mol": {"energy_in_a_vacuum": 58.4, "the_continuum": -6.5, "zero_point_energy": 9.7, "thermal_enthalpy": -10.5, "minus_T_times_entropy": 81.9}, "the_same_rise_by_the_structures'_B3LYP-D4_kJ_per_mol": 152.5}, "rates": [{"celsius": 25, "barrier_by_ωB97M-V_kJ_per_mol": 133.0, "log10_of_the_rate_per_second_with_1_mol_per_L_of_etchant": {"ωB97M-V": -10.5, "PBE0-D3(BJ)": -9.6, "r²SCAN-D4": -6.5, "LC-ωPBE-D3(BJ)": -9.8, "ωB97M-V in C-PCM": -11.8}, "log10_of_the_dilute_rate_constant_from_the_separate_reactants_by_ωB97M-V_L_per_mol_s": -10.5}, {"celsius": 80, "barrier_by_ωB97M-V_kJ_per_mol": 147.0, "log10_of_the_rate_per_second_with_1_mol_per_L_of_etchant": {"ωB97M-V": -8.9, "PBE0-D3(BJ)": -8.1, "r²SCAN-D4": -5.5, "LC-ωPBE-D3(BJ)": -8.2, "ωB97M-V in C-PCM": -10.0}}], "another_path": {"mechanism": "associative: the centre takes a new group, and the bond breaks afterwards", "points": ["the reactants' complex", {"point": "saddle 3", "what": "Between the two ends of its descents, Si3–N9 forms.", "unstable_mode_per_cm": "88i", "that_mode_mostly_changes": ["Si3–N9"], "free_energy_at_25_C_kJ_per_mol": {"ωB97M-V": 59.2, "PBE0-D3(BJ)": 63.5, "r²SCAN-D4": 62.3, "LC-ωPBE-D3(BJ)": 62.6, "ωB97M-V in C-PCM": 61.9}, "energy_without_thermal_terms_by_ωB97M-V_kJ_per_mol": -9.3, "centre": "Si3", "centre's_charge": 1.63, "centre's_neighbours": [{"atoms": "Si3–H8", "group": "H, which leaves", "length_ang": 1.458, "bond_order": 0.85, "charge": -0.18}, {"atoms": "Si3–O2", "group": "O(Si)", "length_ang": 1.645, "bond_order": 0.71, "charge": -1.0, "hydrogen_bonds_accepted": 1, "angle_from_the_leaving_atom": 115}, {"atoms": "Si3–O4", "group": "O(Si)", "length_ang": 1.631, "bond_order": 0.73, "charge": -1.0, "hydrogen_bonds_accepted": 0, "angle_from_the_leaving_atom": 119}, {"atoms": "Si3–O6", "group": "O(Si)", "length_ang": 1.682, "bond_order": 0.64, "charge": -1.01, "hydrogen_bonds_accepted": 1, "angle_from_the_leaving_atom": 103}, {"atoms": "Si3–N9", "group": "NH₃", "length_ang": 2.625, "bond_order": 0.15, "charge": -0.82, "hydrogen_bonds_accepted": 0, "angle_from_the_leaving_atom": 72}]}, {"point": "intermediate 2", "what": "an adduct", "molecules": "Si₄H₁₃NO₃ + 3 H₂O", "free_energy_at_25_C_kJ_per_mol": {"ωB97M-V": 52.0, "PBE0-D3(BJ)": 52.0, "r²SCAN-D4": 50.4, "LC-ωPBE-D3(BJ)": 50.0, "ωB97M-V in C-PCM": 53.5}, "energy_without_thermal_terms_by_ωB97M-V_kJ_per_mol": -26.0, "centre": "Si3", "centre's_charge": 1.59, "centre's_neighbours": [{"atoms": "Si3–H8", "group": "H, which leaves", "length_ang": 1.477, "bond_order": 0.82, "charge": -0.22}, {"atoms": "Si3–O2", "group": "O(Si)", "length_ang": 1.666, "bond_order": 0.69, "charge": -1.02, "hydrogen_bonds_accepted": 0, "angle_from_the_leaving_atom": 123}, {"atoms": "Si3–O4", "group": "O(Si)", "length_ang": 1.764, "bond_order": 0.54, "charge": -1.0, "hydrogen_bonds_accepted": 1, "angle_from_the_leaving_atom": 92}, {"atoms": "Si3–O6", "group": "O(Si)", "length_ang": 1.661, "bond_order": 0.68, "charge": -1.01, "hydrogen_bonds_accepted": 0, "angle_from_the_leaving_atom": 119}, {"atoms": "Si3–N9", "group": "NH₃", "length_ang": 2.013, "bond_order": 0.41, "charge": -0.77, "hydrogen_bonds_accepted": 0, "angle_from_the_leaving_atom": 85}]}, {"point": "saddle 4", "what": "Between the two ends of its descents, Si3–O10 forms, Si3–H8 breaks, H25 moves from O12 to O11, H28 moves from O11 to H8 and H29 moves from O10 to O12.", "unstable_mode_per_cm": "747i", "that_mode_mostly_changes": ["H8–H28", "O11–H28"], "free_energy_at_25_C_kJ_per_mol": {"ωB97M-V": 137.1, "PBE0-D3(BJ)": 130.8, "r²SCAN-D4": 113.7, "LC-ωPBE-D3(BJ)": 133.2, "ωB97M-V in C-PCM": 150.3}, "energy_without_thermal_terms_by_ωB97M-V_kJ_per_mol": 55.5, "centre": "Si3", "centre's_charge": 1.68, "centre's_neighbours": [{"atoms": "Si3–H8", "group": "H, which leaves", "length_ang": 1.644, "bond_order": 0.43, "charge": -0.28}, {"atoms": "Si3–O2", "group": "O(Si)", "length_ang": 1.756, "bond_order": 0.55, "charge": -1.03, "hydrogen_bonds_accepted": 0, "angle_from_the_leaving_atom": 83}, {"atoms": "Si3–O4", "group": "O(Si)", "length_ang": 1.737, "bond_order": 0.56, "charge": -1.02, "hydrogen_bonds_accepted": 0, "angle_from_the_leaving_atom": 174}, {"atoms": "Si3–O6", "group": "O(Si)", "length_ang": 1.738, "bond_order": 0.57, "charge": -1.02, "hydrogen_bonds_accepted": 0, "angle_from_the_leaving_atom": 89}, {"atoms": "Si3–N9", "group": "NH₃", "length_ang": 1.977, "bond_order": 0.43, "charge": -0.74, "hydrogen_bonds_accepted": 0, "angle_from_the_leaving_atom": 87}, {"atoms": "Si3–O10", "group": "OH", "length_ang": 1.773, "bond_order": 0.55, "charge": -0.89, "hydrogen_bonds_accepted": 1, "angle_from_the_leaving_atom": 89}], "other_changing_bonds": [{"atoms": "H8–H28", "length_ang": 1.032, "bond_order": 0.33}, {"atoms": "O11–H25", "length_ang": 1.033, "bond_order": 0.64}, {"atoms": "O11–H28", "length_ang": 1.177, "bond_order": 0.47}, {"atoms": "O12–H25", "length_ang": 1.533, "bond_order": 0.19}]}, "the products' complex"], "barrier_at_25_C_kJ_per_mol": {"ωB97M-V": 137.1, "PBE0-D3(BJ)": 130.8, "r²SCAN-D4": 113.7, "LC-ωPBE-D3(BJ)": 133.2, "ωB97M-V in C-PCM": 150.3}}, "net_reaction": {"about": "That bond's reaction with the neutral reagent, between separate molecules in the continuum with no explicit water, each at 1 mol/L but for water, which is pure. Against eight measured equilibria, ωB97M-V's net reactions are 28 kJ/mol (109%) too favourable for the four in which HF replaces a borate's OH, and 6 (47%) off on average for the rest.", "smiles": "N + [SiH3]O[SiH](O[SiH3])O[SiH3] >> N[Si](O[SiH3])(O[SiH3])O[SiH3] + [H][H]", "free_energy_at_25_C_kJ_per_mol": {"ωB97M-V": -41.1, "PBE0-D3(BJ)": -36.5, "r²SCAN-D4": -45.1, "LC-ωPBE-D3(BJ)": -41.0, "CCSD(T)": -38.8, "ωB97M-V in C-PCM": -42.7}, "energy_without_thermal_terms_by_ωB97M-V_kJ_per_mol": -40.0}, "other_saddles_or_held_points": {"about": "These are the structures' own B3LYP-D4 energies, with no thermal terms, above the reactants' complex. None is on the paths above.", "list": [{"between": ["intermediate 2", "intermediate 1"], "is_a_saddle": true, "energy_kJ_per_mol": 49.2, "changing_bonds_ang": ["Si–O 2.48"]}, {"between": ["intermediate 1", "an adduct"], "is_a_saddle": true, "energy_kJ_per_mol": 76.1, "changing_bonds_ang": ["O–H 1.50", "O–H 1.50", "O–H 1.26", "O–H 1.04", "O–H 1.16", "O–H 1.04"]}, {"between": ["intermediate 2", "an adduct"], "is_a_saddle": true, "energy_kJ_per_mol": 81.0, "changing_bonds_ang": ["O–H 1.47", "Si–O 1.82", "O–H 1.49", "O–H 1.26", "O–H 1.04", "O–H 1.16", "O–H 1.05"]}]}, "starts_in_the_search": 8013, "series": ["Si–H, with SiH₃ or OSiH₃ on the centre, in which what changes is the number of OSiH₃ groups on the centre", "Si(OSiH₃)₃–H with each etchant"], "structures_ang": {"the separate cluster": ["Si 1.276 -0.475 -2.249", "O 0.045 0.480 -1.705", "Si -1.075 0.769 -0.561", "O -0.399 1.595 0.669", "Si 0.950 1.862 1.581", "O -1.669 -0.642 -0.009", "Si -1.509 -1.902 1.044", "H 1.302 -1.741 -1.478", "H 2.558 0.246 -2.074", "H 1.051 -0.760 -3.684", "H -2.163 1.560 -1.137", "H 2.108 1.162 0.973", "H 0.714 1.347 2.949", "H 1.207 3.319 1.628", "H -1.102 -3.111 0.291", "H -2.815 -2.134 1.702", "H -0.480 -1.574 2.061"], "the reactants' complex": ["Si -2.342 0.343 1.058", "O -1.048 -0.611 1.467", "Si -0.067 -1.785 0.902", "O -0.065 -1.716 -0.733", "Si -0.537 -2.491 -2.122", "O 1.426 -1.506 1.454", "Si 3.005 -1.085 1.229", "H -0.533 -3.098 1.359", "N -1.675 2.033 -2.295", "O 1.480 2.349 0.900", "O 0.714 1.074 -1.363", "O 0.499 1.264 3.247", "H -2.917 -0.130 -0.222", "H -1.886 1.743 0.926", "H -3.347 0.237 2.140", "H -1.416 -1.577 -2.884", "H -1.266 -3.731 -1.768", "H 0.672 -2.813 -2.913", "H 3.392 -0.119 2.280", "H 3.180 -0.480 -0.112", "H 3.839 -2.305 1.339", "H -2.101 2.707 -1.654", "H -1.596 2.501 -3.202", "H -2.352 1.276 -2.414", "H 2.447 2.375 0.865", "H 0.558 0.127 -1.208", "H 1.204 1.865 0.076", "H -0.168 1.427 -1.702", "H 0.031 0.474 2.933", "H 0.870 1.651 2.418"], "saddle 1": ["Si -2.354 -2.476 0.582", "O -1.235 -1.514 1.286", "Si -0.081 -0.411 0.767", "O 0.187 0.412 2.237", "Si 1.487 1.034 2.999", "O -1.006 0.781 0.031", "Si -1.588 2.214 0.565", "H 1.175 -1.173 0.736", "N 1.798 1.155 -0.316", "O -1.129 0.406 -3.132", "O -0.171 -1.243 -1.178", "O 2.317 -2.055 -1.952", "H -3.135 -1.758 -0.456", "H -3.289 -2.925 1.645", "H -1.742 -3.683 -0.031", "H 1.230 1.018 4.463", "H 1.745 2.439 2.593", "H 2.715 0.239 2.729", "H -2.388 2.794 -0.543", "H -2.473 2.053 1.748", "H -0.504 3.168 0.910", "H 1.656 0.953 -1.307", "H 2.774 0.930 -0.108", "H 2.952 -1.651 -1.340", "H -1.686 -0.027 -3.797", "H 1.696 2.165 -0.206", "H -0.540 -0.651 -1.880", "H 0.718 -1.542 -1.494", "H 2.577 -1.723 -2.826", "H -1.706 1.071 -2.724"], "intermediate 1": ["Si 1.810 -2.074 1.492", "O 0.621 -1.571 0.494", "Si 0.455 -0.180 -0.524", "O -0.707 0.579 0.562", "Si -1.427 0.014 1.921", "O 1.849 0.653 0.061", "Si 1.981 1.997 0.976", "H 0.103 0.764 -1.628", "N 1.619 -1.114 -1.854", "O -2.200 2.446 -0.695", "O -1.046 -1.287 -1.363", "O -3.057 0.270 -2.115", "H 2.120 -1.104 2.572", "H 3.069 -2.340 0.741", "H 1.368 -3.345 2.121", "H -2.239 -1.204 1.658", "H -0.462 -0.294 3.006", "H -2.342 1.079 2.409", "H 3.420 2.366 1.042", "H 1.235 3.144 0.391", "H 1.498 1.798 2.368", "H 1.123 -1.876 -2.325", "H 2.465 -1.517 -1.442", "H 1.926 -0.463 -2.582", "H -1.639 3.027 -1.230", "H -1.844 -0.739 -1.632", "H -3.923 0.005 -1.769", "H -2.839 1.119 -1.652", "H -1.571 1.845 -0.218", "H -1.367 -2.000 -0.787"], "saddle 2": ["Si -0.633 -2.684 -1.655", "O -0.583 -1.794 -0.289", "Si -0.609 -0.089 -0.007", "O 1.109 0.146 0.097", "Si 2.348 -0.862 0.396", "O -0.642 0.350 -1.700", "Si 0.512 1.084 -2.588", "H -0.854 1.510 0.292", "N -2.601 -0.098 -0.135", "O -0.815 -0.303 1.738", "O 0.449 2.830 1.510", "O 0.843 1.026 3.295", "H -0.525 -4.115 -1.267", "H -1.915 -2.506 -2.389", "H 0.479 -2.382 -2.593", "H 2.146 -1.667 1.632", "H 3.581 -0.050 0.575", "H 2.592 -1.815 -0.721", "H -0.075 1.377 -3.925", "H 0.948 2.378 -1.996", "H 1.720 0.248 -2.812", "H -2.917 -0.232 -1.099", "H -3.012 0.781 0.192", "H -3.011 -0.844 0.432", "H 1.267 2.997 1.010", "H -0.888 -1.241 1.965", "H 0.699 2.220 2.294", "H -0.233 2.094 0.821", "H 0.411 1.210 4.143", "H 0.209 0.431 2.785"], "the products' complex": ["Si 3.289 0.656 1.021", "O 1.659 0.535 1.097", "Si 0.307 -0.342 0.683", "O 0.501 -1.559 -0.437", "Si 0.612 -1.579 -2.081", "O -0.215 0.817 -0.527", "Si 0.319 2.339 -0.826", "H -2.393 -2.295 -0.360", "N 0.857 -1.715 2.032", "O -1.047 -0.197 1.623", "O -3.147 1.505 1.007", "O -2.761 0.544 -1.548", "H 3.673 2.042 1.374", "H 3.773 0.337 -0.345", "H 3.919 -0.288 1.980", "H -0.697 -1.322 -2.727", "H 1.601 -0.587 -2.566", "H 1.070 -2.938 -2.460", "H -0.533 2.902 -1.903", "H 1.730 2.354 -1.288", "H 0.207 3.212 0.371", "H 0.950 -1.316 2.971", "H 0.164 -2.465 2.099", "H 1.748 -2.163 1.805", "H -3.172 1.241 0.056", "H -1.724 0.466 1.355", "H -2.918 2.447 0.997", "H -2.943 -2.779 -0.566", "H -1.813 0.540 -1.275", "H -3.016 -0.391 -1.564"], "saddle 3": ["Si -0.656 2.332 0.437", "O 0.298 0.978 0.350", "Si 0.269 -0.404 -0.542", "O 0.716 -0.214 -2.099", "Si 1.833 0.483 -3.089", "O -1.381 -0.671 -0.726", "Si -2.394 -0.717 -2.035", "H 0.708 -1.598 0.170", "N 2.848 -0.177 -0.107", "O -0.524 -1.550 3.536", "O 1.369 0.422 3.021", "O -2.586 -1.098 1.770", "H 0.146 3.389 1.092", "H -1.047 2.757 -0.928", "H -1.869 2.049 1.238", "H 1.208 0.617 -4.425", "H 3.039 -0.371 -3.193", "H 2.211 1.822 -2.579", "H -1.989 -1.792 -2.972", "H -2.387 0.584 -2.746", "H -3.752 -0.994 -1.516", "H 3.423 -0.908 -0.533", "H 3.324 0.711 -0.280", "H 2.888 -0.329 0.903", "H -1.283 -1.397 2.920", "H -3.150 -1.882 1.684", "H 0.707 -0.273 3.241", "H -2.203 -0.965 0.875", "H -0.904 -1.478 4.424", "H 1.142 0.673 2.108"], "intermediate 2": ["Si -0.921 -0.476 -2.166", "O -0.797 0.387 -0.768", "Si -0.108 0.077 0.717", "O 0.673 -1.409 0.177", "Si 0.482 -2.971 0.640", "O -1.057 -0.687 1.846", "Si -2.576 -1.069 2.323", "H 1.184 0.659 1.135", "N -0.876 1.852 1.278", "O 2.262 1.896 -2.008", "O 0.814 3.609 -0.395", "O 2.929 -0.632 -1.148", "H -1.537 -1.804 -1.931", "H -1.801 0.305 -3.069", "H 0.395 -0.657 -2.823", "H -0.928 -3.420 0.520", "H 1.323 -3.811 -0.250", "H 0.921 -3.188 2.044", "H -3.268 0.132 2.860", "H -3.360 -1.600 1.180", "H -2.486 -2.098 3.385", "H -0.384 2.588 0.743", "H -0.722 2.041 2.273", "H -1.878 1.965 1.100", "H 1.801 1.749 -2.847", "H 2.494 0.989 -1.685", "H 0.320 4.169 -1.011", "H 1.311 2.978 -0.972", "H 2.146 -0.972 -0.649", "H 3.647 -0.599 -0.498"], "saddle 4": ["Si 2.403 0.957 1.731", "O 0.880 0.960 1.151", "Si 0.072 -0.094 0.004", "O 1.519 -0.995 -0.332", "Si 2.441 -1.079 -1.670", "O 0.222 1.012 -1.329", "Si 0.604 2.595 -1.371", "H -1.255 0.739 0.499", "N -0.287 -1.341 1.495", "O -0.985 -1.153 -0.947", "O -3.322 0.249 1.107", "O -3.295 -2.022 -0.041", "H 2.536 2.108 2.665", "H 3.449 1.107 0.686", "H 2.706 -0.283 2.499", "H 3.129 0.200 -1.987", "H 3.490 -2.109 -1.440", "H 1.664 -1.483 -2.874", "H -0.293 3.413 -0.510", "H 0.442 3.066 -2.773", "H 2.006 2.873 -0.964", "H -0.950 -0.962 2.178", "H -0.672 -2.232 1.168", "H 0.571 -1.560 2.008", "H -3.469 -0.670 0.658", "H -1.122 -0.774 -1.826", "H -3.916 0.884 0.670", "H -2.223 0.526 0.786", "H -2.417 -1.779 -0.471", "H -3.924 -2.152 -0.768"]}, "run_times": ["search by a learned potential (OrbMol-v2) plus a model of solvation (30 atoms): 613 s on 32 vCPUs (AMD EPYC).", "convergence of saddles, with the descents to their ends, by B3LYP-D4 in C-PCM water, in PySCF, 8 runs (30 atoms): 544 to 2,587 s each on 16 vCPUs (AMD EPYC, Intel Xeon).", "relaxation of the lowest candidates by B3LYP-D4 in C-PCM water, in PySCF, 4 runs (30 atoms): 444 to 627 s each on 16 vCPUs (AMD EPYC).", "vibrations by B3LYP-D4 in C-PCM water, in PySCF, 8 runs (30 atoms): 526 to 819 s each on 32 vCPUs (AMD EPYC, Intel Xeon).", "def2-TZVPD single points in PySCF, in four functionals in SMD water, and in ωB97M-V also in C-PCM and a vacuum, 14 runs (2 to 30 atoms): 5 to 1,435 s each on 4 vCPUs (AMD EPYC, Intel Xeon).", "search by a learned potential (OrbMol-v2) plus a model of solvation, 3 runs (13 to 19 atoms): 152 to 248 s each on 16 vCPUs (AMD EPYC).", "relaxation of the lowest candidates by B3LYP-D4 in C-PCM water, in PySCF, 2 runs (17 to 19 atoms): 175 to 210 s each on 8 vCPUs (AMD EPYC).", "vibrations by B3LYP-D4 in C-PCM water, in PySCF, 2 runs (17 to 19 atoms): 191 to 356 s each on 16 vCPUs (AMD EPYC).", "relaxation of the lowest candidates by B3LYP-D4 in C-PCM water, in PySCF, 3 runs (2 to 13 atoms): 12 to 99 s each on 4 vCPUs (AMD EPYC, Intel Xeon).", "vibrations by B3LYP-D4 in C-PCM water, in PySCF, 3 runs (2 to 13 atoms): 4 to 175 s each on 4 vCPUs (AMD EPYC).", "search by a learned potential (OrbMol-v2) plus a model of solvation, 2 runs (2 to 4 atoms): 13 to 14 s each on 4 vCPUs (AMD EPYC)."]}